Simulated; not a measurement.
{"formula": "Sc2Al3", "space_group": "Fdd2", "property": "electric field gradients and quadrupole couplings", "method": {"name": "r²SCAN", "program": "dft", "known_error": "In our tests on 74 crystals, 83 quadrupole couplings of various elements lay typically 10% from the measured ones, and within 25% four times in five, though small ones can be far off."}, "notes": ["The gradients are for atoms at rest. Vzz is the tensor's principal value of largest size. A coupling is the size of eQVzz/h, for the isotope's tabulated quadrupole moment Q (Stone, IAEA, INDC(NDS)-0833, 2021). A site's number counts its element's sites in the structure's order."], "caution": "Some of these results are doubtful; see the notes after them.", "values": {"sites": {"Sc": {"Vzz_1e21_V_per_m2": -0.65, "asymmetry": 0.57, "isotope": "45Sc", "quadrupole_coupling_size_MHz": 3.46, "highest_NQR_line_MHz": 0.716}, "Al1": {"Vzz_1e21_V_per_m2": 1.43, "asymmetry": 0.82, "Vzz_axis": "along c", "isotope": "27Al", "quadrupole_coupling_size_MHz": 5.05, "highest_NQR_line_MHz": 1.38}, "Al2": {"Vzz_1e21_V_per_m2": 1.79, "asymmetry": 0.85, "Vzz_axis": "at 32° to its shortest bond (to Al)", "isotope": "27Al", "quadrupole_coupling_size_MHz": 6.34, "highest_NQR_line_MHz": 1.72}}}, "structure": {"cell": {"a": 9.69, "b": 14.088, "c": 5.626}, "sites": [["Sc", "16b", 0.0688, 0.1968, 0], ["Al", "8a", 0, 0, 0.1468], ["Al", "16b", 0.0678, 0.1159, 0.5071]], "relaxed_in": "r²SCAN", "starting_structure": "a calculated one, made by putting other elements into a structure from the Materials Project or the Crystallography Open Database and relaxing it with the learned potential PET-OMat"}, "ground_state": {"method": "r²SCAN", "program": "dft", "energy_above_hull_meV_per_atom": 58, "magnetic_order": "none"}, "notes_on_the_results": {"notes": ["By Löwdin's projections, Al1's p orbital along the axis of Vzz holds 0.78 electrons, and the two across it 0.83 each on average; Al2's p orbital along the axis of Vzz holds 0.68 electrons, and the two across it 0.89 each on average. These counts move charge from anions to cations, so they compare only between sites with like neighbours, and to about 0.03 electron. In our tests such counts followed large changes of a gradient, but not always those of about 10%.", "At Sc, a coarser mesh of k-points may change the gradient by up to a quarter, or by 0.04 × 10²¹ V/m² where it is small.", "Where the asymmetry is near 1, Vzz's sign and axis say little."]}, "run_times": {"this_property": ["r²SCAN single point with electric field gradients, 2 runs (10 atoms): 13 s (980 k-points) and 20 s (2,304 k-points) on 16 vCPUs (AMD EPYC).", "r²SCAN single point (10 atoms, 525 k-points): 30 s on 4 vCPUs (AMD EPYC).", "Together these used 11 vCPU-minutes."]}}